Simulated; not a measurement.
{"property": "migration barrier of a dopant or an impurity", "host": "Ti", "host_structure": "hcp", "guest": "Au", "defect": "Au on a site of Ti, paired with a vacancy of Ti", "definition": "The highest point of the lowest path that was found on which the guest can travel without end in at least one direction, counted from the defect's lowest form (a form is a relaxed local minimum). As for diffusion in equilibrium, the path needn't pass through that form, though a guest that starts there has to get out of it first. Only paths on which the vacancy stays within 4.2 Å of the guest's site count, so the path has any way that the vacancy needs round the guest as well as their exchange. It leaves out the energy to form the vacancy.", "method": "Plane-wave PAW DFT in our DFT code, on the host's r²SCAN lattice, with the supercell fixed and all atoms free. Forms were relaxed from many starts and joined by climbing-image elastic bands, in r²SCAN at 420 eV, in 96 sites with 2×2×2 k-points. In all it took 8 relaxations and 12 bands in r²SCAN. r²SCAN's barrier is from single points on the deciding structures, at 520 eV with 4×4×3 k-points. It has no spin polarisation. There is no zero-point, thermal, spin–orbit or added dispersion term.", "known_errors": "r²SCAN missed 10 measured activation energies of solutes in Cu and Al by 0.23 eV on average (at worst 0.56 too low). No other host was checked. The search can miss a lower form or path. A second one, with other random starts and twice the effort, moved 3 of 97 barriers by over 0.1 eV. VASP, on the same structures, came within 0.02 eV of 18 r²SCAN barriers of closed-shell defects in hosts with a gap, on average, and 0.11 at worst.", "migration_barrier_eV": {"r2SCAN": 0.91}, "r2SCAN_barrier_is_for_travel": "within the (0 0 1) plane", "highest_hop_in_which_the_guest_moves": {"top_over_the_lowest_form_eV": {"r2SCAN": 0.91}, "top_over_its_own_lower_end_in_r2SCAN_as_relaxed_eV": 0.82}, "diffusion_by_thermal_vacancies": {"about": "The activation energy is the formation energy, less the binding (positive if they attract), plus the migration barrier, all in r²SCAN.", "r2SCAN_vacancy_formation_eV": 2.34, "r2SCAN_binding_of_the_lowest_pair_eV": 0.17, "r2SCAN_activation_energy_eV": 3.08}, "directions": {"about": "These are r²SCAN's as relaxed, and those by extent count from form A. Directions and planes are in the conventional cell, and stand for their equivalents, which together may span more dimensions than one path does. All but the lowest had a lighter search, and so are upper bounds.", "r2SCAN_barriers_by_extent_of_travel_eV": {"within the (0 0 1) plane": 0.9, "in all three dimensions": 1.11}}, "path": {"about": "Structures and energies here are r²SCAN's as relaxed, before the final single points, and energies count from form A. A letter stands for all of a form's copies by symmetry, and a hop may be taken either way. Up to five of the lowest forms are listed, with those on the path. Other atoms than those named may lie well off their sites.", "forms": {"A": {"r2SCAN_energy_eV": 0.0, "is": "Au on a site of Ti, with a site of Ti empty 2.9 Å from its own. Nearest to the guest are 11 Ti at 2.81 to 2.97 Å."}, "B": {"r2SCAN_energy_eV": 0.09, "is": "Au on a site of Ti, with a site of Ti empty 2.9 Å from its own. Nearest to the guest are 11 Ti at 2.81 to 2.99 Å."}, "C": {"r2SCAN_energy_eV": 0.12, "is": "Au on a site of Ti, with a site of Ti empty 4.1 Å from its own. Nearest to the guest are 12 Ti at 2.82 to 3.01 Å."}}, "hops": [{"hop": 1, "between": ["A", "B"], "largest_moves": "Ti by 2.8 Å", "r2SCAN_energies_along_it_eV": [0.0, 0.1, 0.39, 0.56, 0.54, 0.32, 0.15, 0.09]}, {"hop": 2, "between": ["B", "B"], "largest_moves": "Au by 2.9 Å", "r2SCAN_energies_along_it_eV": [0.09, 0.17, 0.58, 0.9, 0.68, 0.33, 0.16, 0.09], "is_the_highest": true}, {"hop": 3, "between": ["A", "A"], "largest_moves": "Ti by 2.8 Å", "r2SCAN_energies_along_it_eV": [0.0, 0.09, 0.33, 0.38, 0.35, 0.21, 0.06, 0.0]}], "a_sequence_of_hops_that_repeats": [1, 2, 1, 3], "at_the_highest_saddle": "Nearest to the guest are 4 Ti at 2.58 to 2.79 Å and 4 Ti at 3.05 Å."}, "r2SCAN_as_relaxed_by_sites_in_the_supercell_eV": {"96": 0.9}, "structures": {"about": "The cells are the host's r²SCAN ones. The atoms are those within 4.5 Å of the guest, in Å from it, as r²SCAN relaxed them. The saddle needn't lie beside the lowest form.", "space_group": "P6_3/mmc (194)", "conventional_cell_ang": [[2.935, 0.0, 0.0], [-1.468, 2.542, 0.0], [0.0, 0.0, 4.639]], "supercell_ang": [[11.742, 0.0, 0.0], [-5.871, 10.168, 0.0], [0.0, 0.0, 13.918]], "lowest_form": ["Au 0.00 0.00 0.00", "Ti 0.09 1.67 2.26", "Ti -1.40 -0.90 2.26", "Ti 2.86 0.07 0.03", "Ti 1.38 -2.51 0.03", "Ti 1.48 -0.85 -2.34", "Ti -1.48 -0.83 -2.35", "Ti -0.02 1.70 -2.35", "Ti -1.52 2.53 -0.03", "Ti -2.95 0.06 -0.03", "Ti -1.46 -2.58 -0.07", "Ti 1.51 2.56 -0.07", "Ti -2.94 1.70 2.31", "Ti -0.06 -3.43 2.30", "Ti 2.94 1.78 2.30", "Ti 0.02 -3.40 -2.40", "Ti 2.96 1.69 -2.40", "Ti -2.97 1.71 -2.39"], "highest_saddle": ["Au 0.00 0.00 0.00", "Ti -2.23 -1.29 0.00", "Ti 1.09 0.63 2.43", "Ti 1.09 0.63 -2.43", "Ti 2.42 1.40 0.00", "Ti -1.95 0.54 2.27", "Ti -1.95 0.54 -2.27", "Ti -0.51 -1.97 2.28", "Ti -0.51 -1.97 -2.28", "Ti -0.43 -3.68 0.00", "Ti -3.41 1.47 0.00", "Ti -0.50 3.04 2.23", "Ti -0.50 3.04 -2.23", "Ti 2.38 -1.95 2.24", "Ti 2.38 -1.95 -2.24", "Ti 3.88 -1.06 0.00", "Ti 1.02 3.89 0.00", "Ti 2.41 -3.71 0.00", "Ti -2.02 3.94 0.00"]}, "warnings_in_any_run_including_those_set_aside": {"cutoff_below_recommended": "The cutoff of 420 eV is below the recommended 500 eV."}, "run_times": ["a stretch of the search, which is many r²SCAN relaxations and elastic bands, in our DFT code, 2 runs (95 atoms): 4,504 to 6,537 s each on 16 vCPUs (AMD EPYC).", "r²SCAN single point, at the higher cutoff and on the finer mesh, in our DFT code, 4 runs (95 atoms): 280 to 302 s each on 16 vCPUs (AMD EPYC).", "r²SCAN relaxation and single point of a cell without the pair, in our DFT code, 3 runs (95 to 96 atoms): 350 to 453 s each on 16 vCPUs (AMD EPYC)."]}